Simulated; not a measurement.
{"property": "hyperfine couplings of a paramagnetic defect, as ESR and ENDOR would see them", "host": "wurtzite AlN", "formula": "AlN", "defect": "As on a site of Al", "symbol": "As_Al", "charge": 1, "spin_S": "1/2", "method": "Every coupling is calculated by DFT, and not measured, in the plane-wave PAW program VASP 6.6.1 (a patched build), with the tensors as in Szász, Hornos, Marsman and Gali (Phys. Rev. B 88, 075202). Each is under its method's name: the screened hybrid HSE06; DD-PBE0, an unscreened hybrid with a share of 1/ε∞ = 0.236 of exact exchange (with ε∞ from r²SCAN in our DFT code); the meta-GGA r²SCAN; or the GGA PBEsol. With less exact exchange a trapped carrier tends to spread further. The cell has 160 sites, on r²SCAN's lattice from our DFT code, with the Γ point alone, a cutoff of 400 eV and the PAW files Al_GW, As_GW and N. The starting structure and the spin came from an earlier search over sites, shapes and spins, in r²SCAN and HSE06 in our DFT code. HSE06 relaxed it at that spin, aiming at forces under 0.05 eV/Å. Each method was then made self-consistent at that one structure and spin, from HSE06's orbitals. To show the one k-point's error, which is probably smaller in the hybrids, PBEsol was also run on a 2×2×2 Monkhorst–Pack mesh. The contact term includes VASP's perturbative term for the core's polarisation at N, which VASP finds with a GGA's potential in every method. It leaves out the frozen core's polarisation at Al and As. The calculation is scalar-relativistic, with no spin–orbit coupling, and so has no g shift and no orbital term. It has no vibrations either. Nuclear spins, moments and abundances are from EasySpin's table, after Stone (IAEA INDC(NDS)-0658 and 0650).", "lab_check": "For nuclei other than transition-metal guests' own, the method passed its check against 73 measured couplings of 45 centres: HSE06's median error in a coupling's size was 7%, with 65 within 30%. DD-PBE0's was 7%, r²SCAN's 10% and PBEsol's 19%. HSE06's median error in 16 measured quadrupole couplings' sizes was 8%, and 58 of 71 centres had the point group of their source's model. Signs weren't checked, and many of the measured values were read from abstracts or from others' tables. Another 8 measured centres have no finished calculation.", "known_error": "In tests in HSE06 on a few centres, the largest coupling of the atom with the most spin changed by up to 7% in a cell twice as large (5 centres, in SiC, AlN, Si₃N₄ and HfO₂), by up to 3% with a higher cutoff and finer grids (9 centres), and by under 1% when relaxed further (10). In the first two of those tests, weaker couplings changed by up to 11% and 6%. All of those were at the Γ point. For five more centres in smaller cells of InGaZnO₄, In₂O₃ and ZnO, three of them at a mean-value point, the higher cutoff and finer grids changed none by over 4%. In narrower gaps the spin reaches further, and the errors are larger: for Se⁺ in Si, in PBEsol, 512 sites on a mesh changed the nearest Si's coupling by about 20%, and a weaker one by over a factor of two. Each PAW file was tested on a few small radicals or free ions, against all-electron X2C in PySCF in the same functional, with the coupling's operator by our own code. Each isotope below has VASP's error in a for the worst test with s-like spin, and for the worst with pure p or d spin, whose a comes from polarisation alone, where there was such a test. Those errors are percentages of the all-electron HSE06 value, and a positive one lies on the side away from zero. With p or d spin, much of r²SCAN's and PBEsol's difference from HSE06 in a is this error in the core's treatment, so b and the atoms' spins compare the functionals more fairly. The field gradients weren't tested in that way. Quadrupole couplings of B, Zn, Ga, Ge and In may be somewhat off. Searching 47 defects again, with three times the random moves, found a state that was over 0.1 eV lower at 5 of their 154 stable charges (3%), all in oxides.", "definitions": "Couplings are for H = S·A·I, with the state's whole spin S, and include the sign of the isotope's magnetic moment. The isotropic part a is the contact term. The axial part b is half of the dipolar principal value of largest size, so an axial tensor has a + 2b along its axis and a − b across it. At g = 2, 28.0 MHz splits a line by 1 mT. Vzz is the electric field gradient's principal value of largest size, and η is |Vxx − Vyy|/|Vzz|. In the methods other than HSE06, b and Vzz are from the principal values whose axes lie nearest to HSE06's. An atom's spin is the net spin, in electrons, of all the space that is nearer to it than to any other atom, so a vacancy's is shared among its neighbours. The parts by angular momentum are those within its PAW sphere, which misses much of a diffuse orbital and can take in some of a neighbour's. Places are in Å from the defect's middle. They and the axes are in the Cartesian frame of the primitive cell below. A small v is a vacancy.", "notes": ["In the search this charge was never the lowest, at any Fermi level in the gap, so it would be seen only out of equilibrium, as after light or irradiation.", "The quadrupole coupling of Al may be somewhat too small, through its PAW file."], "structure_in_HSE06": {"in_words": "One As lies on a 4-fold site of Al, with 4 N at 1.92 to 2.04 Å.", "atoms_as_element_x_y_z_spin": ["As 0.00 0.00 0.00 0.20", "N 0.00 0.02 1.92 0.08", "N 1.60 0.95 -0.55 0.16", "N -1.60 0.95 -0.55 0.16", "N 0.00 -1.96 -0.59 0.26"]}, "spin_on_all_atoms_by_element": {"HSE06": {"Al": 0.08, "As": 0.2, "N": 0.72}, "DD-PBE0": {"Al": 0.08, "As": 0.2, "N": 0.72}, "r²SCAN": {"Al": 0.07, "As": 0.21, "N": 0.72}, "PBEsol": {"Al": 0.1, "As": 0.21, "N": 0.69}, "PBEsol on the mesh": {"Al": 0.09, "As": 0.21, "N": 0.7}}, "isotopes": {"⁷⁵As": {"I": "3/2", "γ/2π_MHz/T": 7.315, "Q_barn": 0.314, "natural_abundance_percent": 100.0, "tests_on_radicals": {"with s-like spin": {"all_electron_a_in_HSE06_MHz": 1127, "VASP's_error_percent": {"HSE06": 2, "r²SCAN": -3, "PBEsol": 3}}, "with pure p spin": {"all_electron_a_in_HSE06_MHz": -25.0, "VASP's_error_percent": {"HSE06": 43, "r²SCAN": 218, "PBEsol": -30}}, "VASP's_error_in_b_in_HSE06_percent": 1}}, "¹⁴N": {"I": "1", "γ/2π_MHz/T": 3.078, "Q_barn": 0.02044, "natural_abundance_percent": 99.632, "tests_on_radicals": {"with s-like spin": {"all_electron_a_in_HSE06_MHz": 127, "VASP's_error_percent": {"HSE06": 2, "r²SCAN": 13, "PBEsol": 5}}, "with pure p spin": {"all_electron_a_in_HSE06_MHz": 26.2, "VASP's_error_percent": {"HSE06": 6, "r²SCAN": 67, "PBEsol": 22}}, "VASP's_error_in_b_in_HSE06_percent": 3}}, "²⁷Al": {"I": "5/2", "γ/2π_MHz/T": 11.103, "Q_barn": 0.1466, "natural_abundance_percent": 100.0, "tests_on_radicals": {"with s-like spin": {"all_electron_a_in_HSE06_MHz": 640, "VASP's_error_percent": {"HSE06": -1, "r²SCAN": -5, "PBEsol": 0}}, "with pure p spin": {"all_electron_a_in_HSE06_MHz": -118, "VASP's_error_percent": {"HSE06": 4, "r²SCAN": 11, "PBEsol": -4}}, "VASP's_error_in_b_in_HSE06_percent": 0}}}, "about_the_shells": "No symmetry was imposed on the runs. The approximate point group has those of the crystal's operations that keep the nearby atoms within 0.07 Å (0.2 Å in a flexible network, if its bonds match), and the main spins and their couplings within 15%, in HSE06 or on a mesh if one was run. Spins and tensors are averaged over it, since the supercell and its k-point often have less symmetry than the defect. Where they split like nuclei by more than that, the group found is too low. A shell is the nuclei of one element that lie about as far from the defect's middle and whose principal values match within about 5% of the largest, by symmetry or by chance. Its values are their mean, and its place, neighbours and axis are those of one of them. Only the defect's own atoms, those with the most spin and the most strongly coupled are given, and none that lies nearly as close to the defect's image in the next cell. The values are for one frozen structure, whose spin can be gathered on fewer atoms than ESR finds. A real centre that hops or tunnels between like distortions shows their average, and one on another of the host's sites may differ.", "approximate_point_group": "Cs", "shells": [{"nucleus": "⁷⁵As", "count": 1, "role": "the defect's own", "place_Å": "0.00 0.00 0.00", "from_the_nearest_atom_with_the_most_spin_Å": 2.04, "neighbours": "4 N at 1.92 to 2.04 Å", "spin_on_each_atom": {"HSE06": 0.201, "DD-PBE0": 0.2, "r²SCAN": 0.209, "PBEsol": 0.21, "PBEsol on the mesh": 0.214}, "spin_in_its_sphere_in_HSE06": {"s": 0.216, "p": -0.022}, "isotropic_a_MHz": {"HSE06": 5560, "DD-PBE0": 5552, "r²SCAN": 5371, "PBEsol": 5049, "PBEsol on the mesh": 5149}, "axial_b_MHz": {"HSE06": 18.9, "DD-PBE0": 18.5, "r²SCAN": 19.0, "PBEsol": 11.0, "PBEsol on the mesh": 11.1}, "principal_values_in_HSE06_MHz": [5597, 5545, 5537], "axis_of_b_in_HSE06": "0.00 0.26 0.96", "quadrupole_coupling_eQVzz/h_MHz": {"HSE06": -13.4, "DD-PBE0": -13.0, "r²SCAN": -12.4, "PBEsol": -6.08, "PBEsol on the mesh": -7.1}, "η_in_HSE06": 0.91}, {"nucleus": "¹⁴N", "count": 1, "role": "the one with the most spin in HSE06", "place_Å": "0.00 -1.96 -0.59", "neighbours": "3 Al at 1.88 to 1.91 Å and 1 As at 2.04 Å", "spin_on_each_atom": {"HSE06": 0.261, "DD-PBE0": 0.261, "r²SCAN": 0.258, "PBEsol": 0.227, "PBEsol on the mesh": 0.233}, "spin_in_its_sphere_in_HSE06": {"s": 0.028, "p": 0.171}, "isotropic_a_MHz": {"HSE06": 78.0, "DD-PBE0": 77.4, "r²SCAN": 83.6, "PBEsol": 65.5, "PBEsol on the mesh": 65.5}, "core's_part_of_a_in_HSE06_MHz": -12.0, "axial_b_MHz": {"HSE06": 13.0, "DD-PBE0": 13.0, "r²SCAN": 12.9, "PBEsol": 10.9, "PBEsol on the mesh": 11.3}, "principal_values_in_HSE06_MHz": [104, 65.1, 64.9], "axis_of_b_in_HSE06": "0.00 0.97 0.26", "quadrupole_coupling_eQVzz/h_MHz": {"HSE06": 2.22, "DD-PBE0": 2.22, "r²SCAN": 2.23, "PBEsol": 2.18, "PBEsol on the mesh": 2.08}, "η_in_HSE06": 0.01}, {"nucleus": "¹⁴N", "count": 2, "place_Å": "-1.60 0.95 -0.55", "from_the_nearest_atom_with_the_most_spin_Å": 3.32, "neighbours": "3 Al at 1.90 to 1.94 Å and 1 As at 1.94 Å", "spin_on_each_atom": {"HSE06": 0.157, "DD-PBE0": 0.157, "r²SCAN": 0.157, "PBEsol": 0.147, "PBEsol on the mesh": 0.149}, "spin_in_its_sphere_in_HSE06": {"s": 0.019, "p": 0.098}, "isotropic_a_MHz": {"HSE06": 56.9, "DD-PBE0": 56.8, "r²SCAN": 61.5, "PBEsol": 53.7, "PBEsol on the mesh": 50.0}, "core's_part_of_a_in_HSE06_MHz": -6.7, "axial_b_MHz": {"HSE06": 7.77, "DD-PBE0": 7.78, "r²SCAN": 7.78, "PBEsol": 6.92, "PBEsol on the mesh": 7.16}, "principal_values_in_HSE06_MHz": [72.4, 49.2, 49.0], "axis_of_b_in_HSE06": "0.80 -0.56 0.21", "quadrupole_coupling_eQVzz/h_MHz": {"HSE06": 2.45, "DD-PBE0": 2.44, "r²SCAN": 2.45, "PBEsol": 2.3, "PBEsol on the mesh": 2.26}, "η_in_HSE06": 0.04}, {"nucleus": "¹⁴N", "count": 1, "place_Å": "0.00 0.02 1.92", "from_the_nearest_atom_with_the_most_spin_Å": 3.19, "neighbours": "1 As at 1.92 Å and 3 Al at 1.93 to 1.95 Å", "spin_on_each_atom": {"HSE06": 0.08, "DD-PBE0": 0.08, "r²SCAN": 0.078, "PBEsol": 0.082, "PBEsol on the mesh": 0.084}, "spin_in_its_sphere_in_HSE06": {"s": 0.01, "p": 0.049}, "isotropic_a_MHz": {"HSE06": 30.9, "DD-PBE0": 31.1, "r²SCAN": 33.3, "PBEsol": 32.6, "PBEsol on the mesh": 31.1}, "core's_part_of_a_in_HSE06_MHz": -3.28, "axial_b_MHz": {"HSE06": 4.19, "DD-PBE0": 4.23, "r²SCAN": 4.12, "PBEsol": 3.97, "PBEsol on the mesh": 4.15}, "principal_values_in_HSE06_MHz": [39.3, 26.7, 26.6], "axis_of_b_in_HSE06": "0.00 0.09 1.00", "quadrupole_coupling_eQVzz/h_MHz": {"HSE06": 2.63, "DD-PBE0": 2.62, "r²SCAN": 2.63, "PBEsol": 2.44, "PBEsol on the mesh": 2.38}, "η_in_HSE06": 0.05}, {"nucleus": "²⁷Al", "count": 1, "place_Å": "0.00 -1.83 -2.50", "from_the_nearest_atom_with_the_most_spin_Å": 1.91, "neighbours": "4 N at 1.87 to 1.91 Å", "spin_on_each_atom": {"HSE06": 0.004, "DD-PBE0": 0.004, "r²SCAN": 0.003, "PBEsol": 0.006, "PBEsol on the mesh": 0.006}, "spin_in_its_sphere_in_HSE06": {"s": -0.001, "d": 0.001}, "isotropic_a_MHz": {"HSE06": -8.08, "DD-PBE0": -8.01, "r²SCAN": -8.15, "PBEsol": -6.05, "PBEsol on the mesh": -5.99}, "axial_b_MHz": {"HSE06": 0.72, "DD-PBE0": 0.72, "r²SCAN": 0.71, "PBEsol": 0.72, "PBEsol on the mesh": 0.77}, "principal_values_in_HSE06_MHz": [-9.19, -8.41, -6.64], "axis_of_b_in_HSE06": "0.00 0.92 -0.39", "quadrupole_coupling_eQVzz/h_MHz": {"HSE06": 4.41, "DD-PBE0": 4.41, "r²SCAN": 4.28, "PBEsol": 4.3, "PBEsol on the mesh": 4.2}, "η_in_HSE06": 0.66}, {"nucleus": "²⁷Al", "count": 2, "caution": "Some of these results are doubtful; see the notes after them.", "place_Å": "3.12 -5.39 0.04", "from_the_nearest_atom_with_the_most_spin_Å": 4.68, "neighbours": "4 N at 1.88 to 1.90 Å", "spin_on_each_atom": {"HSE06": 0.002, "DD-PBE0": 0.002, "r²SCAN": 0.002, "PBEsol": 0.003, "PBEsol on the mesh": 0.002}, "spin_in_its_sphere_in_HSE06": {"s": 0.001, "p": 0.001}, "isotropic_a_MHz": {"HSE06": 7.72, "DD-PBE0": 7.75, "r²SCAN": 8.47, "PBEsol": 10.0, "PBEsol on the mesh": 5.53}, "axial_b_MHz": {"HSE06": 0.33, "DD-PBE0": 0.33, "r²SCAN": 0.35, "PBEsol": 0.33, "PBEsol on the mesh": 0.39}, "principal_values_in_HSE06_MHz": [8.37, 7.44, 7.34], "axis_of_b_in_HSE06": "0.83 -0.38 0.41", "quadrupole_coupling_eQVzz/h_MHz": {"HSE06": 1.94, "DD-PBE0": 1.94, "r²SCAN": 1.9, "PBEsol": 1.87, "PBEsol on the mesh": 1.85}, "η_in_HSE06": 0.17, "notes_on_the_results": {"caution": ["Between the one k-point and the mesh, PBEsol differs by over a third in this shell's largest hyperfine coupling, so every method is rough there."]}}, {"nucleus": "²⁷Al", "count": 2, "place_Å": "1.59 -2.74 0.05", "from_the_nearest_atom_with_the_most_spin_Å": 1.88, "neighbours": "4 N at 1.87 to 1.89 Å", "spin_on_each_atom": {"HSE06": 0.005, "DD-PBE0": 0.005, "r²SCAN": 0.004, "PBEsol": 0.006, "PBEsol on the mesh": 0.006}, "spin_in_its_sphere_in_HSE06": {"s": -0.001, "d": 0.002}, "isotropic_a_MHz": {"HSE06": -6.26, "DD-PBE0": -6.13, "r²SCAN": -6.43, "PBEsol": -3.42, "PBEsol on the mesh": -4.7}, "axial_b_MHz": {"HSE06": 0.84, "DD-PBE0": 0.84, "r²SCAN": 0.81, "PBEsol": 0.79, "PBEsol on the mesh": 0.82}, "principal_values_in_HSE06_MHz": [-7.34, -6.87, -4.58], "axis_of_b_in_HSE06": "0.90 0.15 0.42", "quadrupole_coupling_eQVzz/h_MHz": {"HSE06": -2.88, "DD-PBE0": -2.88, "r²SCAN": -2.77, "PBEsol": -2.81, "PBEsol on the mesh": -2.78}, "η_in_HSE06": 0.58}, {"nucleus": "²⁷Al", "count": 2, "caution": "Some of these results are doubtful; see the notes after them.", "place_Å": "3.12 5.40 0.04", "from_the_nearest_atom_with_the_most_spin_Å": 8.01, "neighbours": "4 N at 1.88 to 1.90 Å", "spin_on_each_atom": {"HSE06": 0.002, "DD-PBE0": 0.002, "r²SCAN": 0.002, "PBEsol": 0.002, "PBEsol on the mesh": 0.002}, "spin_in_its_sphere_in_HSE06": {"s": 0.001, "p": 0.001}, "isotropic_a_MHz": {"HSE06": 5.8, "DD-PBE0": 5.83, "r²SCAN": 6.47, "PBEsol": 7.97, "PBEsol on the mesh": 4.29}, "axial_b_MHz": {"HSE06": 0.28, "DD-PBE0": 0.28, "r²SCAN": 0.31, "PBEsol": 0.31, "PBEsol on the mesh": 0.31}, "principal_values_in_HSE06_MHz": [6.36, 5.52, 5.51], "axis_of_b_in_HSE06": "-0.01 0.92 0.39", "quadrupole_coupling_eQVzz/h_MHz": {"HSE06": 1.76, "DD-PBE0": 1.76, "r²SCAN": 1.73, "PBEsol": 1.7, "PBEsol on the mesh": 1.68}, "η_in_HSE06": 0.74, "notes_on_the_results": {"caution": ["Between the one k-point and the mesh, PBEsol differs by over a third in this shell's largest hyperfine coupling, so every method is rough there."]}}], "agreement_between_methods": {"about": "Each is against HSE06. The overlap is 1 − Σ|s − s′|/Σ(|s| + |s′|) over all atoms, and is 1 where their spins are the same. The counts and the mean are over the shells above that have a principal value of 5 MHz or more in HSE06, and the mean is of the changes' sizes, in the principal value whose axis lies nearest to that of HSE06's largest. DD-PBE0 has nearly HSE06's share of exact exchange in this host, so their agreement is little test.", "DD-PBE0": {"overlap_of_the_atoms'_spins": 1.0, "shells_with_the_same_sign_of_a": "8 of 8", "same_strongest_shell": true, "mean_change_in_the_largest_principal_value_percent": 1}, "r²SCAN": {"overlap_of_the_atoms'_spins": 0.98, "shells_with_the_same_sign_of_a": "8 of 8", "same_strongest_shell": true, "mean_change_in_the_largest_principal_value_percent": 5}, "PBEsol": {"overlap_of_the_atoms'_spins": 0.95, "shells_with_the_same_sign_of_a": "8 of 8", "same_strongest_shell": true, "mean_change_in_the_largest_principal_value_percent": 20}}, "host_crystal": {"space_group": "P6_3mc", "primitive_cell_Å": ["3.1071 0.0000 0.0000", "-1.5536 2.6908 0.0000", "0.0000 0.0000 4.9789"], "supercell_matrix": [[-4, 0, 0], [1, -2, 2], [2, 5, 0]], "nearest_image_Å": 12.4}, "run_times": ["a rough start in PBEsol or PBEsol+U, an HSE06 relaxation, and the couplings in HSE06 and then in the three other methods, and in PBEsol on a mesh, in VASP (160 atoms): 2,650 s on 16 vCPUs (AMD EPYC)."]}